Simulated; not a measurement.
{"formula": "Ag2Pd(NO2)4", "space_group": "P2_1/c", "property": "surface energy and band edges", "of": {"face": "(0 1 1)", "termination": "AgO, with 2 O at 0.72 Å, 2 N (out of AgN2O) at 1.02 Å, O (out of NO) at 1.45 Å, Pd at 2.06 Å, 2 O at 2.83 Å, N (out of NO) at 3.05 Å, NO2 at 3.18 Å, O at 3.33 Å, AgO (out of AgN2O) at 3.45 Å, O at 3.67 Å, AgN at 3.94 Å, PdN3O at 4.13 Å and O at 4.74 Å beneath it as cut"}, "method": {"name": "r²SCAN on a slab", "program": "dft"}, "notes": ["The cut isn't flat, but goes round some atoms.", "The cut breaks 8.0 Ag–O (2.34 to 2.68 Å) bonds per nm², besides 6.4 Ag–O (2.70 to 2.94 Å) contacts, for the two new faces together.", "The slab is bare and stoichiometric. A learned potential (PET-OMat) chose its cut and starting positions, from which r²SCAN relaxed it, with its middle held.", "The remaining notes are on the crystal's structure and ground state.", "r²SCAN puts Cu's and Ag's filled d levels too high, so such a compound's gap is typically 0.8 to 1.5 eV too narrow, and can close."], "caution": "Some of these results are doubtful; see the notes after them.", "values": {"surface_energy_J_per_m2": null, "ionisation_energy_eV": null, "electron_affinity_eV": null}, "structure": {"cell": {"a": 7.581, "b": 14.818, "c": 8.542, "beta": 124.35}, "sites": [["Ag", "4e", 0.1437, 0.1593, 0.0726], ["Ag", "4e", 0.2767, 0.5814, 0.2688], ["Pd", "4e", 0.2956, 0.6304, 0.8388], ["N", "4e", 0.0682, 0.5351, 0.772], ["N", "4e", 0.1404, 0.7177, 0.908], ["N", "4e", 0.4453, 0.5454, 0.7597], ["N", "4e", 0.4678, 0.2211, 0.5811], ["O", "4e", 0.0351, 0.6869, 0.9649], ["O", "4e", 0.0914, 0.0182, 0.3916], ["O", "4e", 0.1016, 0.0326, 0.8902], ["O", "4e", 0.1397, 0.6993, 0.3864], ["O", "4e", 0.2945, 0.2127, 0.4297], ["O", "4e", 0.4552, 0.0367, 0.2944], ["O", "4e", 0.4677, 0.0749, 0.8151], ["O", "4e", 0.5045, 0.717, 0.3084]], "relaxed_in": "r²SCAN", "starting_structure": "a calculated one from the Materials Project", "slab": {"atoms": 180, "thickness_A": 19.1, "surface_cell": {"a": 7.58, "b": 16.64, "gamma": 80.4}}}, "ground_state": {"method": "r²SCAN", "program": "dft", "energy_above_hull_meV_per_atom": 71, "magnetic_order": "none"}, "notes_on_the_results": {"notes": ["More than 3.5 Å below the face, neighbouring atoms move 0.5 Å against each other as the slab relaxes, so it may no longer be a piece of this crystal. So its figures are unreliable, and none is given as a value."], "on_the_method": {"known_error": "None applies, since it gives no value."}}, "run_times": {"this_property": ["The learned potential PET-OMat, first guess at the structure, which DFT may not use (60 atoms): 17 s on 4 vCPUs (AMD EPYC).", "The learned potential PET-OMat, screening and relaxations of candidate slabs, 4 runs: from 3.8 min (at most 128 atoms, 1 face) to 26 min (at most 200 atoms, 7 faces) on 16 vCPUs, summing to 46 min.", "r²SCAN relaxation in a fixed cell, 7 runs (cell with vacuum): from 49 s (60 atoms, 9 k-points, 9 steps) to 3.5 min (120 atoms, 3 k-points, 17 steps) on 16 vCPUs, summing to 14 min.", "r²SCAN single point, 12 runs: from 9 s (60 atoms, 24 k-points) to 1.7 min (180 atoms, 6 k-points, cell with vacuum) on 16 vCPUs, summing to 6.2 min.", "r²SCAN single point with band energies, 5 runs: from 10 s (60 atoms, 12 k-points, bands at 1 k-point) to 14 min (180 atoms, 6 k-points, bands at 17 k-points, cell with vacuum) on 16 vCPUs, summing to 24 min.", "HSE06 single point with band energies (60 atoms, 12 k-points, bands at 4 k-points): 50 s on 32 vCPUs (Intel Xeon).", "HSE06 single point, 2 runs (cell with vacuum): 40 s (60 atoms, 4 k-points) and 89 s (120 atoms, 2 k-points) on 16 vCPUs (AMD EPYC).", "Together these used 25 vCPU-hours.", "These runs were for 4 cuts of its faces together."]}}